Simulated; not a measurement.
{"formula": "CeBS3", "space_group": "Pna2_1", "property": "a calculation that gave no result", "of": {"calculation": "harmonic phonons", "settings": {"functional": "r2SCAN", "listed": true}}, "method": {"name": "harmonic phonons, for the crystal as relaxed in r²SCAN", "program": "dft"}, "notes": ["The remaining notes are on the crystal's structure and ground state.", "r²SCAN leaves the 4f electron of trivalent Ce at the Fermi level, which can make an insulator a metal. A partly filled 4f shell has several states in r²SCAN, and a calculation can end in one that is up to 0.1 eV per atom above the lowest.", "r²SCAN can choose the wrong magnetic order, or give one to a crystal that really has none."], "caution": "The crystal's structure or ground state is in some doubt; see the notes after the results.", "structure": {"cell": {"a": 7.687, "b": 6.023, "c": 8.979}, "sites": [["Ce", "4a", 0.115, 0.0733, 0], ["B", "4a", 0.147, 0.5953, 0.1711], ["S", "4a", 0.0023, 0.5941, 0.0132], ["S", "4a", 0.2029, 0.8658, 0.7024], ["S", "4a", 0.1721, 0.835, 0.2931]], "relaxed_in": "r²SCAN", "starting_structure": "a measured one from the Crystallography Open Database"}, "ground_state": {"method": "r²SCAN", "program": "dft", "energy_above_hull_meV_per_atom": 0, "magnetic_order": "ferromagnetic"}, "notes_on_the_results": {"notes": ["It was stopped before it finished.", "The remaining notes are on the crystal's structure and ground state.", "Beside the open 4f shell of trivalent Ce, the gap in r²SCAN usually opens at the 4f levels, and one of this size was typically a third of HSE06's in our tests."]}, "run_times": {"this_calculation": ["r²SCAN single point, 29 runs (20 atoms, 192 k-points, spin-polarised): 8.9 to 68 min each on 16 vCPUs, summing to 18 h.", "r²SCAN single point, with its SCF unconverged, 108 runs (spin-polarised): from 13 min (20 atoms, 192 k-points) to 61 min (40 atoms, 96 k-points) on 16 vCPUs, summing to 83 h.", "PBEsol+U single point, 4 runs (20 atoms, spin-polarised): from 25 s (16 k-points, light settings) to 5.8 min (24 k-points) on 4 vCPUs (AMD EPYC), summing to 7.7 min.", "PBEsol+U single point (20 atoms, 120 k-points, spin-polarised): 1.8 min on 16 vCPUs (AMD EPYC).", "r²SCAN single point, stopped by an error (20 atoms, 192 k-points, spin-polarised): 42 min on 16 vCPUs (AMD EPYC).", "PBEsol+U search for the lowest filling of the orbitals, 2 runs (20 atoms, 8 k-points, spin-polarised, light settings): 28 s to 3.3 min each on 4 vCPUs (AMD EPYC).", "PBEsol+U relaxation (20 atoms, 24 k-points, spin-polarised, 9 steps): 3.0 min on 16 vCPUs (AMD EPYC).", "PBEsol+U single point with band energies, 2 runs (20 atoms, 120 k-points, spin-polarised): 63 s (bands at 36 k-points) and 73 s (bands at 55 k-points) on 16 vCPUs (AMD EPYC).", "PBEsol+U DFPT permittivity and Born charges with their ground state (20 atoms, 54 k-points, 360-point k-mesh for the field's response in a reduced basis, spin-polarised): 7.8 min on 16 vCPUs (AMD EPYC).", "Together these used 1631 vCPU-hours."]}}